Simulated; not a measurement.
{"formula": "K4Cd2PbSn", "space_group": "Amm2", "property": "Mössbauer parameters", "of": {"nucleus": "119Sn"}, "method": {"name": "r²SCAN", "program": "dft", "known_error": "In our tests its isomer shifts missed 27 measured ones by 0.12 mm/s on average, and its splittings were typically a quarter off, and too large for tin(II)."}, "notes": ["The parameters are for atoms at rest. Velocities are for the γ ray of 23.87 keV. The splitting has the sign of eQVzz, for the excited level's tabulated quadrupole moment Q of −132 mb (Stone, IAEA, INDC(NDS)-0833, 2021).", "The isomer shift is against CaSnO₃ or SnO₂, from the density at the nucleus by a straight line that is fitted to the measured shifts of 27 sites. How well it ranks similar crystals hasn't been tested.", "Spin–orbit coupling is left out, which can move the gradients at and beside Pb and Sn. In our tests it moved some heavy elements' by next to nothing, and Bi's in Bi₂Se₃ by over half.", "The remaining notes are on the crystal's structure and ground state.", "The ground state's two gaps alone don't show whether spin–orbit coupling has inverted the bands.", "Without spin–orbit coupling, the gap in r²SCAN of a compound of Pb, Bi or Po can be far wider than the real one, as it is in PbTe and Bi₂Te₃."], "structure": {"cell": {"a": 6.479, "b": 10.977, "c": 8.613}, "sites": [["K", "4d", 0, 0.1721, 0], ["K", "4e", 0.5, 0.1735, 0.2891], ["Cd", "4c", 0.2509, 0, 0.6486], ["Pb", "2a", 0, 0, 0.3775], ["Sn", "2b", 0.5, 0, 0.9126]], "relaxed_in": "r²SCAN", "starting_structure": "a calculated one from the Open Quantum Materials Database"}, "values": {"sites": {"Sn": {"isomer_shift_mm_per_s": 2.07, "quadrupole_splitting_mm_per_s": 0.46, "Vzz_1e21_V_per_m2": -5.06, "asymmetry": 0.75, "Vzz_axis": "along b"}}}, "ground_state": {"method": "r²SCAN", "program": "dft", "energy_above_hull_meV_per_atom": 0, "magnetic_order": "none"}, "notes_on_the_results": {"notes": ["By Löwdin's projections, Sn's valence shell holds 1.73 s and 3.95 p electrons, of which the p orbital along the axis of Vzz holds 1.41 electrons, and the two across it 1.27 each on average. These counts move charge from anions to cations, so they compare only between sites with like neighbours, and to about 0.03 electron. In our tests an imbalance of under 0.2 electron followed the gradient poorly. In a few test crystals an s electron was worth about +3.6 mm/s of shift, and a p electron −0.4."]}, "run_times": {"this_property": ["r²SCAN single point with electric field gradients (8 atoms, 144 k-points): 32 s on 4 vCPUs (Intel Xeon).", "r²SCAN single point (8 atoms, 144 k-points): 43 s on 4 vCPUs (Intel Xeon).", "Together these used 5.0 vCPU-minutes."]}}